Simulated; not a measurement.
{"formula": "ScRu2IrC", "space_group": "P4/mmm", "property": "Bader charges", "method": {"name": "r²SCAN, with Bader's analysis of the density", "program": "our DFT code", "known_error": "In our tests on over 100 crystals, our DFT code's and VASP's mean charges of an element differed by 0.01 e in the median, and by about 0.3 e at most, in perchlorates, where our DFT code's match a calculation with all the electrons."}, "notes": ["A Bader charge is not an oxidation state: in a salt it's usually smaller, and in an alloy it also counts how the atoms share the space.", "Our own script averages the atoms' charges, and gives any maximum of the density on a bond between two like atoms of a non-metal or metalloid to those atoms.", "Electrons between the atoms, as in an electride, count as an atom's unless the density has a maximum there.", "The values leave out spin–orbit coupling."], "values": {"mean_charges_e": {"Sc": 1.65, "Ru": -0.1, "Ir": -0.48, "C": -0.98}, "mean_basin_volumes_Å3": {"Sc": 9.7, "Ru": 16.1, "Ir": 18.2, "C": 7.2}}, "structure": {"cell": {"a": 4.082, "c": 4.029}, "sites": [["Sc", "1a", 0, 0, 0], ["Ru", "2e", 0, 0.5, 0.5], ["Ir", "1c", 0.5, 0.5, 0], ["C", "1d", 0.5, 0.5, 0.5]], "relaxed_in": "r²SCAN", "starting_structure": "a calculated one from the Alexandria database"}, "ground_state": {"method": "r²SCAN", "program": "our DFT code", "energy_above_hull_meV_per_atom": 68, "magnetic_order": "none"}, "run_times": {"this_property": ["Our DFT code, r²SCAN single point with Bader charges (5 atoms, 1,296 k-points): 20 s on 4 vCPUs (Intel Xeon)."]}}